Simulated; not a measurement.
{"formula": "NiRhAuSn", "space_group": "F-43m", "property": "optical response and colour of a metal", "method": {"name": "r²SCAN", "program": "dft", "known_error": "In our tests on 21 metals, its reflectance near 633 nm missed the measured one by 4 percentage points in the median, but by 19 to 28 in copper, TiN and AuAl₂, and in an earlier test by 38 in VN."}, "notes": ["The spectrum is that of independent particles, without local fields or spin–orbit coupling. The free electrons' damping isn't calculated, but taken as 0.1 eV. The transitions between bands are smeared by 0.1 eV, and their lifetimes, which would smooth peaks and dips, are left out.", "A reflectance is a flat surface's at normal incidence, and the colour is that of its mirror reflection in daylight. They and ε are means over polarisations. The film is free-standing and has that mean ε, and the sunlight is AM1.5G. The sphere is far smaller than the wavelength, and a value for a range is a mean over photon energy.", "r²SCAN puts the filled d bands of Au too high, so any transitions from them begin too low, in a true metal by some tenths of an eV.", "The lowest plasmon is taken as the first energy at which ε₁ rises through zero with an ε₂ under 2, or under 5 if that zero is sharp. The strongest peak of energy loss can lie far higher. Over 8 eV ε₁ often grazes zero, so the plasmon can be many eV wide, and another zero could have counted. Its energy hasn't been tested against measurement."], "values": {"unscreened_plasma_energy_of_free_electrons_eV": 5.77, "lowest_plasmon_eV": 12.85, "interband_onset_eV": null, "reflectance_percent": {"450 nm": 46, "550 nm": 48, "633 nm": 48, "650 nm": 48}, "permittivity_at_633_nm": {"ε1": 0.02, "ε2": 14}, "interband_ε2": {"0.5 eV": 31, "0.75 eV": 23, "1 eV": 23, "1.25 eV": 19, "1.5 eV": 14, "2 eV": 14, "3 eV": 9.7, "5 eV": 9.0}, "colour_CIELAB": {"L*": 75, "a*": 1, "b*": 3, "C*": 3}, "sunlight_absorbed_by_an_opaque_piece_percent": 41, "daylight_through_a_10_nm_film_percent": 32, "absorption_of_a_small_sphere_in_water_um2_per_um3": {"400 to 700 nm": 20, "700 to 1350 nm": 7.4}, "mean_interband_ε2_from_800_to_2500_nm": 21}, "structure": {"cell": {"a": 6.265}, "sites": [["Ni", "4a", 0, 0, 0], ["Rh", "4b", 0.5, 0.5, 0.5], ["Au", "4c", 0.25, 0.25, 0.25], ["Sn", "4d", 0.75, 0.75, 0.75]], "relaxed_in": "r²SCAN", "starting_structure": "a calculated one from the Open Quantum Materials Database"}, "ground_state": {"method": "r²SCAN", "program": "dft", "energy_above_hull_meV_per_atom": 126, "magnetic_order": "none"}, "notes_on_the_results": {"notes": ["The mean ε₁ first rises through zero at 1.95 eV, but with an ε₂ of 14 that is too damped to count as a plasmon. The lowest zero that is sharp, or has little loss, is the plasmon at 12.85 eV.", "Up to 8 eV, the mean ε₂ of the transitions between bands has a local peak of 11 at 6.0 eV. It is already over 1 at 0.3 eV, the lowest energy that is looked at, so no onset is given. A clear window, in which it stays under 1 just above the plasmon, is looked for only where the plasmon lies under 5 eV.", "The absorption of a small sphere of it in water has no strong, clear peak between 0.5 and 5 eV. The sphere's plasmon needs ε₁ near −3.5 and a small ε₂."]}, "run_times": {"this_property": ["r²SCAN single point with independent-particle optics (4 atoms, 1,024 k-points, 66 bands, k·p interpolation between the k-points): 43 s on 4 vCPUs (Intel Xeon)."]}}